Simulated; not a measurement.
{"formula": "Cs3KCu2P2", "space_group": "Pm", "property": "band gap", "method": {"name": "HSE06, without phonons or spin–orbit coupling, but for the values that name the coupling", "program": "dft", "known_error": "In our tests on 80 compounds of Cu or Ag, HSE06 missed the measured gap by 0.35 eV on average, and was usually too narrow."}, "notes": ["Coordinates of k are in the reciprocal axes of the conventional cell."], "caution": "The crystal's structure or ground state is in some doubt; see the notes after the results.", "values": {"band_gap_eV": 1.49, "gap_type": "indirect", "valence_top_at": "Γ", "conduction_bottom_at": "zone-boundary point k = (0, 0, 0.5)", "least_direct_gap_eV": 1.63, "least_direct_gap_at": "Γ", "band_gap_with_spin_orbit_eV": 1.49}, "structure": {"cell": {"a": 6.188, "b": 6.039, "c": 6.971, "beta": 110.73}, "sites": [["Cs", "1a", 0, 0, 0], ["Cs", "1a", 0.3566, 0, 0.6801], ["Cs", "1b", 0.1039, 0.5, 0.3447], ["K", "1b", 0.7621, 0.5, 0.6584], ["Cu", "2c", 0.5543, 0.2451, 0.1825], ["P", "1a", 0.752, 0, 0.4148], ["P", "1b", 0.3843, 0.5, 0.9474]], "relaxed_in": "r²SCAN+rVV10", "starting_structure": "a calculated one from the Open Quantum Materials Database"}, "ground_state": {"method": "r²SCAN+rVV10", "program": "dft", "energy_above_hull_meV_per_atom": 13, "band_gap_eV": 0.93, "magnetic_order": "none"}, "notes_on_the_results": {"notes": ["Spin–orbit coupling doesn't change the gap in r²SCAN on this structure, and so is taken not to change HSE06's.", "The remaining notes are on the crystal's structure and ground state.", "The crystal's relaxation moved far from the starting structure."]}, "run_times": {"this_property": ["HSE06 single point with band energies (8 atoms, 80 k-points, bands at 2 k-points): 52 s on 16 vCPUs (Intel Xeon).", "r²SCAN single point, 2 runs (8 atoms): 12 s (36 k-points) and 30 s (160 k-points) on 4 vCPUs (Intel Xeon).", "r²SCAN single point with band energies (8 atoms, 36 k-points, bands at 114 k-points): 6 s on 16 vCPUs (AMD EPYC).", "r²SCAN single point with band energies (8 atoms, 36 k-points, bands at 21 k-points): 19 s on 4 vCPUs (Intel Xeon).", "r²SCAN+SOC single point with band energies (8 atoms, 36 k-points, with a search for the band edges over many further k-points): 48 s on 16 vCPUs (Intel Xeon).", "Together these used 32 vCPU-minutes.", "Of these, the runs added for a study of the band edges with spin–orbit coupling (methods run: r²SCAN, r²SCAN+SOC) used 18 vCPU-minutes.", "A calculation may also rest on runs that weren't added for it."]}}